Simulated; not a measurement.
{"formula": "Rb2MnSe3", "space_group": "Cmcm", "property": "magnetic ground state among collinear orders", "method": {"name": "r²SCAN+rVV10", "program": "dft", "known_error": "On metals of V to Ni other than oxides and halides in our tests, it told rightly whether a magnet has a net moment or is an antiferromagnet in 82 of 96, made strong magnets' net moments 14% too large on average, and gave moments to 13 of 22 that have no magnetic order. Its competing phases and elements may have used any of our builds. Put on one zero, their energies agreed within 0.13 meV per atom in nine of ten, but about one magnetic run in fifty ended in another state."}, "notes": ["The moments are spins alone, and a site's is that within a sphere whose radius is about 0.4 of its atom's shortest bond.", "A label such as Se1 counts that element's sites, in the structure's order.", "The polarisation is averaged over about 0.1 eV.", "In our tests, without rVV10, r²SCAN made most magnetic metals' net moments too large, a few by over half. A weak moment can be several times too large, and even a large one may not be real."], "caution": "Some of these results are doubtful; see the notes after them.", "structure": {"cell": {"a": 12.313, "b": 9.064, "c": 6.514}, "sites": [["Rb", "8g", 0.1493, 0.1631, 0.25], ["Mn", "4c", 0, 0.5731, 0.25], ["Se", "4c", 0, 0.8352, 0.25], ["Se", "8e", 0.3639, 0, 0]], "relaxed_in": "r²SCAN+rVV10", "starting_structure": "a calculated one from the Alexandria database"}, "values": {"magnetic_order": "ferromagnetic", "kind_of_order_is_decided_in_this_method": false, "net_moment_μB_per_formula_unit": 3.0, "magnetisation_T": 0.19, "site_moments_μB": {"Mn": 3.2, "Se1": -0.05, "Se2": -0.14}, "spin_polarisation_at_fermi_level_percent": 95, "whole_band_gap_of_the_insulating_spin_eV": 1.29, "list_of_orders": [{"order": "parallel spins", "energy_meV_per_magnetic_atom": 0}, {"order": "spins opposed in none of the Mn–Mn pairs at 3.51 Å and all at 7.65 Å", "energy_meV_per_magnetic_atom": 0.6}, {"order": "spins opposed in none of the Mn–Mn pairs at 3.51 Å and half at 7.65 Å", "energy_meV_per_magnetic_atom": 14.0}, {"order": "spins opposed in 1/4 of the Mn–Mn pairs at 3.51 Å and 3/4 at 7.65 Å", "energy_meV_per_magnetic_atom": 36}, {"order": "spins opposed in all of the Mn–Mn pairs at 3.51 Å and half at 7.65 Å", "energy_meV_per_magnetic_atom": 60}]}, "ground_state": {"method": "r²SCAN+rVV10", "program": "dft", "energy_above_hull_meV_per_atom": 74}, "notes_on_the_results": {"notes": ["By their coarse meshes of k-points, the list's energies can be several meV off.", "The magnetic order is undecided, since the lowest states are too close to rank with confidence. One of them has opposed spins and no net moment, and the values are for another.", "This is the lowest state found from ten collinear starts. The list's distances and energies, per Mn, are from rougher runs with fewer k-points, on the structure relaxed from parallel spins. With the two compared states relaxed and with the full k-points, the best other state lies 0.9 meV per Mn higher. The list leaves out further states, from +73 up.", "It is a half-metal, with its gap in the minority spin. The polarisation's average reaches an edge of that gap, so the polarisation isn't a half-metal's 100% in the other spin, and the crystal may only be near one.", "The ground state's bands, in r²SCAN+rVV10, touch or overlap only slightly, and that functional can close a real gap."]}}